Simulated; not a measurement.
{"formula": "Ni6PtCu5", "space_group": "Immm", "property": "electric field gradients and quadrupole couplings", "method": {"name": "r²SCAN", "program": "our DFT code", "known_error": "These runs use our DFT code's usual PAW data, as the ground state did."}, "notes": ["The gradients are for atoms at rest. Vzz is the tensor's principal value of largest size. A coupling is the size of eQVzz/h, for the isotope's tabulated quadrupole moment Q (Stone, IAEA, INDC(NDS)-0833, 2021). A site's number counts its element's sites in the structure's order.", "Spin–orbit coupling is left out, which can move the gradients at and beside Pt. In our tests it moved some heavy elements' by next to nothing, and Bi's in Bi₂Se₃ by over half.", "We haven't compared a gradient at Pt with measurement, so the known error doesn't cover it.", "The gradients are those of the magnetic state, whose order, uneven filling of the orbitals or slight distortion can give a site a gradient or an asymmetry that the structure's symmetry forbids. Where it makes a site's atoms differ, the largest is given. An NQR line leaves out the hyperfine field of that order, which would split it.", "The remaining notes are on the crystal's structure and ground state.", "r²SCAN can give a metal moments that are too large, or that the real one lacks, and can choose the wrong order."], "caution": "Some of these results are doubtful; see the notes after them.", "values": {"sites": {"Ni1": {"Vzz_1e21_V_per_m2": 1.42, "asymmetry": 0.27, "isotope": "61Ni", "quadrupole_coupling_size_MHz": 5.55, "highest_NQR_line_MHz": 2.81}, "Ni2": {"Vzz_1e21_V_per_m2": -1.51, "asymmetry": 0.78, "isotope": "61Ni", "quadrupole_coupling_size_MHz": 5.91, "highest_NQR_line_MHz": 3.24}, "Pt": {"Vzz_1e21_V_per_m2": -4.28, "asymmetry": 0.9, "Vzz_axis": "along b"}, "Cu1": {"Vzz_1e21_V_per_m2": -0.75, "asymmetry": 0.17, "isotope": "63Cu", "quadrupole_coupling_size_MHz": 3.97, "highest_NQR_line_MHz": 2.0}, "Cu2": {"Vzz_1e21_V_per_m2": 0.56, "asymmetry": 0.86, "isotope": "63Cu", "quadrupole_coupling_size_MHz": 2.96, "highest_NQR_line_MHz": 1.65}, "Cu3": {"Vzz_1e21_V_per_m2": -0.61, "asymmetry": 0.52, "isotope": "63Cu", "quadrupole_coupling_size_MHz": 3.22, "highest_NQR_line_MHz": 1.68}}}, "structure": {"cell": {"a": 3.552, "b": 7.152, "c": 10.672}, "sites": [["Ni", "4g", 0, 0.2548, 0], ["Ni", "8l", 0, 0.2482, 0.3317], ["Pt", "2b", 0, 0.5, 0.5], ["Cu", "2c", 0.5, 0.5, 0], ["Cu", "4i", 0, 0, 0.1721], ["Cu", "4j", 0.5, 0, 0.3344]], "relaxed_in": "r²SCAN", "starting_structure": "a calculated one from the Alexandria database"}, "ground_state": {"method": "r²SCAN", "program": "our DFT code", "energy_above_hull_meV_per_atom": 85, "magnetic_order": "ferromagnetic"}, "notes_on_the_results": {"notes": ["By Löwdin's projections in our DFT code, Pt's d orbitals hold 9.09 electrons, and dxy + dx²−y² − (dxz + dyz)/2 − dz² is +0.04, with z along the axis of Vzz. These counts move charge from anions to cations, so they compare only between sites with like neighbours, and to about 0.03 electron. A positive imbalance makes Vzz more positive, but uneven p orbitals, which aren't counted, often outweigh it.", "The gradient at Pt is what is left of large parts that cancel.", "The gradient at Ni1 and Ni2 is less sure than the known error says. In our repeats of gradients over 0.3 × 10²¹ V/m² that passed our other checks, our DFT code's and VASP's sizes differed by over a quarter at 17 of 48 sites of Ni, against 4% of the sites of most other elements.", "At Ni1, Ni2, Cu1, Cu2 and Cu3, a coarser mesh of k-points may change the gradient by up to a quarter, or by 0.04 × 10²¹ V/m² where it is small.", "Where the asymmetry is near 1, Vzz's sign and axis say little."]}, "run_times": {"this_property": ["Our DFT code, r²SCAN single point with electric field gradients (12 atoms, 1,296 k-points, spin-polarised): 1.7 min on 16 vCPUs (Intel Xeon).", "Our DFT code, r²SCAN single point with electric field gradients on a coarser k-mesh as a check (12 atoms, 675 k-points, spin-polarised): 31 s on 16 vCPUs (Intel Xeon).", "Our DFT code, r²SCAN single point (12 atoms, 768 k-points, spin-polarised): 71 s on 16 vCPUs (AMD EPYC).", "Together these used 55 vCPU-minutes."]}}